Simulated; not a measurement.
{"formula": "Sr4Ca3Pt2", "space_group": "C2/m", "property": "electric field gradients and quadrupole couplings", "method": {"name": "r²SCAN", "program": "our DFT code", "known_error": "In our tests on 74 crystals, 83 quadrupole couplings of various elements lay typically 10% from the measured ones, and within 25% four times in five, though small ones can be far off."}, "notes": ["The gradients are for atoms at rest. Vzz is the tensor's principal value of largest size. A coupling is the size of eQVzz/h, for the isotope's tabulated quadrupole moment Q (Stone, IAEA, INDC(NDS)-0833, 2021). A site's number counts its element's sites in the structure's order. The gradients are calculated with harder PAW data than usual, which can change the gradients at elements other than Pt by about a tenth.", "Spin–orbit coupling is left out, which can move the gradients at and beside Pt. In our tests it moved some heavy elements' by next to nothing, and Bi's in Bi₂Se₃ by over half.", "The gradient at Pt is what is left of large parts that cancel. In our repeats of gradients over 0.3 × 10²¹ V/m² that passed our other checks, our DFT code's and VASP's sizes differed by over a quarter at 3 of 36 sites of Pd and 12 of 55 of Pt."], "caution": "Some of these results are doubtful; see the notes after them.", "values": {"sites": {"Sr1": {"Vzz_1e21_V_per_m2": 2.73, "asymmetry": 0.17, "isotope": "87Sr", "quadrupole_coupling_size_MHz": 20.2, "highest_NQR_line_MHz": 3.35}, "Sr2": {"Vzz_1e21_V_per_m2": -1.37, "asymmetry": 0.66, "isotope": "87Sr", "quadrupole_coupling_size_MHz": 10.1, "highest_NQR_line_MHz": 1.62}, "Ca1": {"Vzz_1e21_V_per_m2": 3.13, "asymmetry": 0.18, "isotope": "43Ca", "quadrupole_coupling_size_MHz": 3.09, "highest_NQR_line_MHz": 0.659}, "Ca2": {"Vzz_1e21_V_per_m2": 2.61, "asymmetry": 0.4, "isotope": "43Ca", "quadrupole_coupling_size_MHz": 2.57, "highest_NQR_line_MHz": 0.542}}}, "structure": {"cell": {"a": 17.929, "b": 4.202, "c": 9.876, "beta": 115.35}, "sites": [["Sr", "4i", 0.2272, 0, 0.1361], ["Sr", "4i", 0.375, 0, 0.6241], ["Ca", "2a", 0, 0, 0], ["Ca", "4i", 0.0762, 0, 0.7106], ["Pt", "4i", 0.3958, 0, 0.0722]], "relaxed_in": "r²SCAN", "starting_structure": "a calculated one from the Alexandria database"}, "ground_state": {"method": "r²SCAN", "program": "our DFT code", "energy_above_hull_meV_per_atom": 67, "magnetic_order": "none"}, "notes_on_the_results": {"notes": ["By Löwdin's projections, Pt's d orbitals hold 9.22 electrons, and dxy + dx²−y² − (dxz + dyz)/2 − dz² is +0.01, with z along the axis of Vzz. These counts move charge from anions to cations, so they compare only between sites with like neighbours, and to about 0.03 electron. A positive imbalance makes Vzz more positive, but uneven p orbitals, which aren't counted, often outweigh it.", "At Sr1, Sr2, Ca1 and Ca2, a coarser mesh of k-points may change the gradient by up to a quarter, or by 0.04 × 10²¹ V/m² where it is small."]}, "run_times": {"this_property": ["Our DFT code, r²SCAN single point with electric field gradients, 2 runs (9 atoms, 800 eV cutoff): 82 s (640 k-points) and 99 s (1,120 k-points) on 16 vCPUs (AMD EPYC).", "Our DFT code, r²SCAN single point (9 atoms, 288 k-points): 14 s on 16 vCPUs (AMD EPYC).", "Together these used 52 vCPU-minutes."]}}